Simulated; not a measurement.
{"formula": "KAlP4O12", "space_group": "C2/m", "property": "Seebeck coefficient against doping and temperature", "of": {"carriers": "electrons"}, "method": {"name": "Boltzmann equation at a constant relaxation time, on r²SCAN's bands with spin–orbit coupling", "program": "The DFT code and BoltzTraP2 26.3.1", "known_error": "In our only tests with gaps over 1 eV in r²SCAN, on three oxides and TiCoSb, whose gaps reach 2.2 eV, it fell short of all 14 measured coefficients, typically by a third. Our checks add no k-points between the lines that a note describes, so a value can occasionally be off by several times what they show, above all where many bands cross near an edge, as in a supercell."}, "notes": ["Each mass is that of one parabolic band with as many electrons and the same conductivity or Seebeck coefficient.", "The values without an axis are for grains of all orientations side by side. In so low a symmetry the axes are the conductivity's principal ones, which are found anew at each doping and temperature.", "While one sign of carrier conducts, the coefficient depends on how the relaxation time changes with energy, and not on its length. The second set of values has scattering in proportion to the density of states, which in doped crystals missed measurements by more, nearly always falling short, and sometimes had the wrong sign.", "The highest power factor is sought among the dopings of 10¹⁷ to 10²¹ per cm³ that give the coefficient the carriers' own sign, and leave the Fermi level within 0.5 eV of the gap.", "Doping only moves the Fermi level in the static crystal's bands, which is crude at 10²¹ per cm³. Phonon drag and polarons are left out, and whether the crystal can be so doped or so heated isn't calculated.", "The remaining notes are on the crystal's structure and ground state.", "The gap in r²SCAN is typically 20 to 30% too narrow, by our tests."], "caution": "Some of these results are doubtful; see the notes after them.", "structure": {"cell": {"a": 16.679, "b": 12.236, "c": 5.076, "beta": 100.49}, "sites": [["K", "4i", 0.0914, 0, 0.749], ["Al", "4e", 0.25, 0.25, 0], ["P", "8j", 0.0779, 0.2237, 0.1644], ["P", "8j", 0.1907, 0.3787, 0.4703], ["O", "4g", 0, 0.2862, 0], ["O", "4i", 0.3393, 0, 0.6005], ["O", "8j", 0.0546, 0.1224, 0.2854], ["O", "8j", 0.1073, 0.3155, 0.3885], ["O", "8j", 0.1405, 0.2168, 0.9858], ["O", "8j", 0.2198, 0.37, 0.7644], ["O", "8j", 0.2498, 0.3459, 0.2949]], "relaxed_in": "r²SCAN", "starting_structure": "a measured one from the Crystallography Open Database"}, "values": {"net_doping_per_cm3": [1e+18, 1e+19, 1e+20, 1e+21], "seebeck_coefficient_microvolt_per_K": {"300 K": [-418, -226, -75, null], "600 K": [-508, -312, -134, null], "900 K": [-560, -363, -176, null]}, "seebeck_coefficient_with_scattering_by_density_of_states_microvolt_per_K": {"300 K": [-373, -185, -50, null], "600 K": [-461, -266, -97, null], "900 K": [-512, -315, -134, null]}, "seebeck_coefficient_by_axis_microvolt_per_K": {"best conducting": {"300 K": [-418, -226, -75, null], "600 K": [-508, -312, -134, null], "900 K": [-560, -363, -176, null]}, "second": {"300 K": [-418, -226, -75, null], "600 K": [-508, -312, -134, null], "900 K": [-559, -362, -174, null]}, "third": {"300 K": [-418, -226, -76, null], "600 K": [-508, -312, -135, null], "900 K": [-561, -364, -178, null]}}, "conductivity_over_relaxation_time_1e18_per_ohm_m_s": {"300 K": [0.05, 0.5, 4.8, null], "600 K": [0.049, 0.49, 4.7, null], "900 K": [0.047, 0.47, 4.6, null]}, "conductivity_over_relaxation_time_by_axis_1e18_per_ohm_m_s": {"best conducting": {"300 K": [0.052, 0.52, 5.0, null], "600 K": [0.051, 0.51, 4.9, null], "900 K": [0.049, 0.49, 4.8, null]}, "second": {"300 K": [0.052, 0.52, 5.0, null], "600 K": [0.051, 0.51, 4.9, null], "900 K": [0.049, 0.49, 4.8, null]}, "third": {"300 K": [0.046, 0.46, 4.4, null], "600 K": [0.045, 0.45, 4.4, null], "900 K": [0.044, 0.44, 4.3, null]}}, "fermi_level_above_the_conduction_band_bottom_eV": {"300 K": [-0.06, 0.01, 0.13, null], "600 K": [-0.18, -0.05, 0.12, null], "900 K": [-0.31, -0.13, 0.09, null]}, "conductivity_mass_in_electron_masses": {"300 K": [0.56, 0.57, 0.58, null], "600 K": [0.58, 0.58, 0.59, null], "900 K": [0.59, 0.6, 0.61, null]}, "seebeck_mass_in_electron_masses": {"300 K": [0.56, 0.56, 0.56, null], "600 K": [0.56, 0.56, 0.56, null], "900 K": [0.56, 0.56, 0.56, null]}, "highest_power_factor_over_relaxation_time_1e10_W_per_m_K2_s": {"300 K": 3.1, "600 K": 8.6, "900 K": 15}, "doping_at_that_power_factor_per_cm3": {"300 K": 4e+19, "600 K": 1e+20, "900 K": 2e+20}, "seebeck_coefficient_at_that_power_factor_microvolt_per_K": {"300 K": -128, "600 K": -137, "900 K": -146}, "gap_of_these_bands_eV": 6.16}, "ground_state": {"method": "r²SCAN", "program": "dft", "energy_above_hull_meV_per_atom": 0, "magnetic_order": "none"}, "notes_on_the_results": {"notes": ["The bands have a gap of 6.16 eV, against a gap of 6.16 eV without spin–orbit coupling.", "Within 0.3 eV of their bottom, the conduction bands have minima at Γ (one valley).", "The sums count the calculated bands' states within 1.2 eV of the band edges, with BoltzTraP2's limit on the Fermi function's argument (fd._FD_XMAX) set to 60. For the second set, our script finds the mean squared velocity at each energy in bins of 0.005 meV, on up to eight randomly shifted k-meshes.", "BoltzTraP2 interpolated the bands from 315 k-points that symmetry leaves distinct, and misses further points near the edges by about 1 meV. The crystal's lattice planes lie up to 9.8 Å apart, so each k-point near a band edge was put on a line of 12 across the zone, at right angles to those planes. As a check, the sums were repeated with lines of half as many, with other random shifts. That changes the given tables of Seebeck coefficients and conductivities by 2% or less, with a coefficient's size taken as at least 86 μV/K and at most 500.", "A null Seebeck coefficient at one doping is where the Fermi level would lie over 0.5 eV beyond the gap, which wasn't calculated."]}, "run_times": {"this_property": ["r²SCAN+SOC single point with band energies, 3 runs (36 atoms, 24 k-points): from 13 s (bands at 5 k-points) to 2.6 min (bands at 66 k-points) on 16 vCPUs, summing to 3.2 min.", "r²SCAN+SOC single point with band energies, 2 runs (36 atoms, 24 k-points, bands at 123 k-points): 2.8 to 4.0 min each on 16 vCPUs (Intel Xeon).", "BoltzTraP2, band interpolation and Boltzmann transport, 2 runs (36 atoms, 14 bands): 17 s (148 irreducible k-points) and 18 s (315 irreducible k-points) on 4 vCPUs (Intel Xeon).", "BoltzTraP2, band interpolation and search for valleys (36 atoms, 14 bands, 75 irreducible k-points): 2 s on 4 vCPUs (AMD EPYC).", "Together these used 2.7 vCPU-hours."]}}